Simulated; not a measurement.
{"formula": "La6CrO12", "space_group": "R-3", "property": "Seebeck coefficient against doping and temperature", "of": {"carriers": "holes"}, "method": {"name": "Boltzmann equation at a constant relaxation time, on r²SCAN's bands with spin–orbit coupling", "program": "The DFT code and BoltzTraP2 26.3.1", "known_error": "In our only tests with gaps over 1 eV in r²SCAN, on three oxides and TiCoSb, whose gaps reach 2.2 eV, it fell short of all 14 measured coefficients, typically by a third."}, "notes": ["BoltzTraP2 interpolated the bands from 48 k-points that symmetry leaves distinct, and misses further points near the edges by about 3 meV.", "Each mass is that of one parabolic band with as many holes and the same conductivity or Seebeck coefficient. Those are of the holes alone, and count the undoped crystal's own among them.", "The values without an axis are for grains of all orientations side by side.", "While one sign of carrier conducts, the coefficient depends on how the relaxation time changes with energy, and not on its length. The second set of values has scattering in proportion to the density of states, which in doped crystals missed measurements by more, nearly always falling short, and sometimes had the wrong sign.", "Doping only moves the Fermi level in the static crystal's bands, which is crude at 10²¹ per cm³. Phonon drag and polarons are left out, and whether the crystal can be so doped or so heated isn't calculated.", "The remaining notes are on the crystal's structure and ground state.", "The gap in r²SCAN is typically 20 to 30% too narrow, by our tests."], "caution": "Some of these results are doubtful; see the notes after them.", "structure": {"cell": {"a": 10.205, "c": 9.884}, "sites": [["La", "18f", 0.0509, 0.2584, 0.65], ["Cr", "3a", 0, 0, 0], ["O", "18f", 0.0393, 0.2289, 0.4057], ["O", "18f", 0.0405, 0.1695, 0.8962]], "relaxed_in": "r²SCAN", "starting_structure": "a guess, made by putting other elements into a known structure and scaling its cell"}, "values": {"net_doping_per_cm3": [1e+18, 1e+19, 1e+20, 1e+21], "seebeck_coefficient_microvolt_per_K": {"300 K": [766, 568, 370, 179], "600 K": [832, 636, 438, 240], "900 K": [548, 628, 473, 275]}, "seebeck_coefficient_with_scattering_by_density_of_states_microvolt_per_K": {"300 K": [696, 498, 302, 125], "600 K": [796, 599, 401, 208], "900 K": [574, 614, 450, 254]}, "seebeck_coefficient_by_axis_microvolt_per_K": {"a": {"300 K": [764, 566, 369, 178], "600 K": [830, 633, 435, 238], "900 K": [570, 627, 467, 269]}, "c": {"300 K": [771, 573, 375, 181], "600 K": [838, 643, 444, 248], "900 K": [497, 629, 487, 291]}}, "conductivity_over_relaxation_time_1e18_per_ohm_m_s": {"300 K": [0.0046, 0.045, 0.45, 3.9], "600 K": [0.0027, 0.027, 0.27, 2.5], "900 K": [0.0099, 0.023, 0.19, 1.9]}, "conductivity_over_relaxation_time_by_axis_1e18_per_ohm_m_s": {"a": {"300 K": [0.0051, 0.051, 0.5, 4.3], "600 K": [0.003, 0.029, 0.29, 2.7], "900 K": [0.01, 0.024, 0.21, 2.0]}, "c": {"300 K": [0.0035, 0.035, 0.35, 3.1], "600 K": [0.0022, 0.022, 0.21, 2.0], "900 K": [0.0088, 0.019, 0.16, 1.6]}}, "undoped_seebeck_coefficient_microvolt_per_K": {"600 K": 678, "900 K": 512}, "undoped_seebeck_coefficient_with_scattering_by_density_of_states_microvolt_per_K": {"600 K": 757, "900 K": 548}, "undoped_seebeck_coefficient_by_axis_microvolt_per_K": {"a": {"600 K": 736, "900 K": 539}, "c": {"600 K": 537, "900 K": 449}}, "undoped_conductivity_over_relaxation_time_1e18_per_ohm_m_s": {"600 K": 0.0002, "900 K": 0.009}, "undoped_conductivity_over_relaxation_time_by_axis_1e18_per_ohm_m_s": {"a": {"600 K": 0.00021, "900 K": 0.0095}, "c": {"600 K": 0.00017, "900 K": 0.0081}}, "undoped_carriers_of_each_sign_per_cm3": {"600 K": 5.9e+16, "900 K": 3.9e+18}, "fermi_level_below_the_valence_band_top_eV": {"300 K": [-0.17, -0.12, -0.05, 0.01], "600 K": [-0.41, -0.29, -0.17, -0.05], "900 K": [-0.55, -0.47, -0.3, -0.12]}, "conductivity_mass_in_electron_masses": {"300 K": [6.2, 6.2, 6.3, 7.2], "600 K": [10, 10, 11, 11], "900 K": [14, 14, 15, 15]}, "seebeck_mass_in_electron_masses": {"300 K": [8.3, 8.3, 8.3, 8.0], "600 K": [7.0, 7.0, 7.0, 6.8], "900 K": [6.2, 6.2, 6.1, 6.0]}, "highest_power_factor_over_relaxation_time_1e10_W_per_m_K2_s": {"300 K": 13, "600 K": 14, "900 K": 14}, "doping_at_that_power_factor_per_cm3": {"300 K": 1e+21, "600 K": 1e+21, "900 K": 1e+21}, "seebeck_coefficient_at_that_power_factor_microvolt_per_K": {"300 K": 182, "600 K": 240, "900 K": 275}, "gap_of_these_bands_eV": 1.14}, "ground_state": {"method": "r²SCAN", "program": "dft", "energy_above_hull_meV_per_atom": 136, "magnetic_order": "none"}, "notes_on_the_results": {"notes": ["The undoped crystal's own electrons and holes change the coefficient by 10 μV/K or more up to 10¹⁹ per cm³ at 900 K, and the second set's often at heavier doping and lower temperature too. Those values hang on the gap, and on giving electrons and holes the same relaxation time. r²SCAN usually makes a gap too narrow. HSE06 gives these bands a gap of 2.03 eV.", "The holes are so heavy that they may hop rather than move in bands, which the calculation assumes.", "The bands have a gap of 1.14 eV, against a gap of 1.15 eV without spin–orbit coupling. r²SCAN puts empty f bands too low and filled ones too high, so these results would be unreliable if the narrow f bands of La lay near a band edge, which this calculation doesn't tell.", "Within 0.3 eV of their top, the valence bands have maxima at the zone-boundary point k = (0.5, 0.5, 0) (3 valleys), at a point near k = (0.4, 0.48, 0.32) (6 valleys, 0.08 eV lower), at the zone-boundary point k = (0, 1, 0.5) (one valley, 0.13 eV lower), at the zone-boundary point k = (0, 1, 0.5) (one valley, 0.16 eV lower) and further off at other points. Here k is in the reciprocal axes of the conventional cell. Valleys with a barrier of under 15 meV between them count as one.", "The undoped values hang on the gap, and the coefficient above all on the assumption that electrons and holes have the same relaxation time. At 600 K they hold only for a perfect crystal, since a real one's defects can outnumber so few carriers. At 600 K the coefficient can be tens of μV/K off, since the sums count no state over 18 kT from the Fermi level. At 300 K the gap is too wide for the sums to give them.", "The highest power factor is sought among the dopings of 10¹⁷ to 10²¹ per cm³ that give the coefficient the carriers' own sign, and leave the Fermi level within 0.5 eV of the gap. At 600 and 900 K it is still rising at one of those limits."]}, "run_times": {"this_property": ["r²SCAN+SOC single point with band energies, 2 runs (19 atoms, 54 k-points): 18 s (bands at 30 k-points) and 24 s (bands at 50 k-points) on 16 vCPUs (Intel Xeon).", "BoltzTraP2, band interpolation and Boltzmann transport (19 atoms, 19 bands, 48 irreducible k-points): 5 s on 4 vCPUs (Intel Xeon).", "BoltzTraP2, band interpolation and search for valleys (19 atoms, 19 bands, 48 irreducible k-points): 2 s on 4 vCPUs (Intel Xeon).", "Together these used 12 vCPU-minutes."]}}